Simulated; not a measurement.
{"formula": "MnTa2F12", "space_group": "P-1", "property": "electronic permittivity and Born charges", "method": {"name": "HSE06 perturbation theory, with the ions held, on the structure from r²SCAN+U+rVV10 (U = 1.7 eV on Mn), in its magnetic order", "program": "dft", "known_error": "In our tests of HSE06 on 15 magnetic insulators, beside four in which it gave no value or didn't finish, the electronic permittivity was typically 6% from the measured one, and no crystal's mean error was much over 10%, except in two compounds of Eu, whose values were 20 and 51% too high, but no tested crystal was made of layers or chains."}, "notes": ["The indices and the reflectance, at normal incidence, hold well below the gap and above the vibrations, and the polarisability is by Clausius and Mossotti's relation. A single permittivity is a mean over directions, and the single index and the reflectance follow from the mean electronic permittivity. The principal indices are listed lowest first, and the birefringence is their spread.", "Tensors have x along a and y in the plane of a and b, and a Born tensor is that of the atom at its site's listed position, with a row for each direction of the field. An element's sites are numbered in the structure's order.", "The structure's stability wasn't tested in HSE06.", "The values leave out spin–orbit coupling.", "The remaining notes are on the crystal's structure and ground state.", "In our tests on five chlorides and bromides, the gap in r²SCAN with a U was up to 1.5 eV too narrow. We have tested no fluoride, whose gap may be several eV too narrow.", "With spin–orbit coupling a gap in r²SCAN+U+rVV10 is usually too narrow, so it needn't be nearer the real one than the gap without.", "r²SCAN+U+rVV10 can choose the wrong magnetic order, or give one to a crystal that really has none."], "caution": "The crystal's structure or ground state is in some doubt; see the notes after the results.", "values": {"electronic_permittivity": 2.22, "refractive_index": 1.49, "principal_refractive_indices": [1.486, 1.494, 1.494], "birefringence": 0.009, "reflectance_below_the_gap": 0.039, "electronic_polarisability_Å3_per_formula_unit": 14.1, "electronic_permittivity_tensor": [[2.22, -0.01, 0.01], [-0.01, 2.23, 0.01], [0.01, 0.01, 2.22]], "born_charges_e": [{"site": "Mn", "mean": 2.53, "tensor": [[2.42, -0.09, -0.24], [0.04, 2.72, -0.08], [0.26, -0.07, 2.46]]}, {"site": "Ta", "mean": 5.22, "tensor": [[5.28, 0.03, 0.21], [-0.08, 5.12, 0.09], [-0.12, 0.09, 5.26]]}, {"site": "F1", "mean": -0.99, "tensor": [[-0.85, 0.18, -0.52], [0.19, -0.65, 0.31], [-0.53, 0.32, -1.46]]}, {"site": "F2", "mean": -1.19, "tensor": [[-0.77, 0.25, 0.21], [0.23, -1.65, -0.79], [0.18, -0.72, -1.15]]}, {"site": "F3", "mean": -1.2, "tensor": [[-1.59, -0.65, 0.55], [-0.61, -1.02, 0.39], [0.46, 0.32, -0.98]]}, {"site": "F4", "mean": -1.18, "tensor": [[-1.15, 0.4, -0.59], [0.37, -0.92, 0.45], [-0.54, 0.45, -1.46]]}, {"site": "F5", "mean": -0.95, "tensor": [[-1.35, -0.55, 0.03], [-0.55, -0.96, 0], [0.12, 0.07, -0.55]]}, {"site": "F6", "mean": -0.98, "tensor": [[-0.77, 0.4, 0.23], [0.43, -1.28, -0.41], [0.3, -0.5, -0.89]]}]}, "structure": {"cell": {"a": 4.993, "b": 5.465, "c": 8.732, "alpha": 74.54, "beta": 90.04, "gamma": 63.54}, "sites": [["Mn", "1a", 0, 0, 0], ["Ta", "2i", 0.2586, 0.5183, 0.7255], ["F", "2i", 0.0293, 0.2617, 0.4534], ["F", "2i", 0.0031, 0.7339, 0.8635], ["F", "2i", 0.0648, 0.2718, 0.7965], ["F", "2i", 0.466, 0.7351, 0.0704], ["F", "2i", 0.4478, 0.7472, 0.7086], ["F", "2i", 0.4662, 0.7323, 0.3723]], "relaxed_in": "r²SCAN+U+rVV10 (U = 1.7 eV on Mn)", "starting_structure": "a guess, made by putting other elements into another crystal's structure, and relaxing or resizing it with learned potentials"}, "ground_state": {"method": "r²SCAN+U+rVV10", "program": "dft", "energy_above_hull_meV_per_atom": 0, "magnetic_order": "ferromagnetic", "kind_of_order_is_decided_in_this_method": false}, "notes_on_the_results": {"notes": ["Light that passes straight through the layers has indices of 1.489 and 1.494, which differ by 0.004.", "The remaining notes are on the crystal's structure and ground state.", "The magnetic order is undecided, since the lowest states are too close to rank with confidence."]}, "run_times": {"this_property": ["HSE06 single point (15 atoms, 18 k-points, spin-polarised): 21 s on 16 vCPUs (AMD EPYC).", "HSE06 DFPT permittivity and Born charges with their ground state (15 atoms, 18 k-points, further k-points of its own for the field's response, spin-polarised): 4.1 min on 16 vCPUs (AMD EPYC).", "Together these used 71 vCPU-minutes."]}}